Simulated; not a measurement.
{"formula": "ZrTi2In", "space_group": "P4/mmm", "property": "orbital make-up of the electronic states", "method": {"name": "r²SCAN, with Löwdin's projections of the states", "program": "our DFT code", "known_error": "In our tests on 61 crystals, our DFT code and VASP agreed within 0.05 eV on a centre and 1 point on a share nine times in ten, but another choice of orbitals often changes a share by 10 to 60% of itself, and typically moves a centre by 0.1 eV, or by 0.3 for an early metal's d and 0.7 for a metal's p."}, "notes": ["Our DFT code projects the states on free atoms' orbitals, made orthogonal by Löwdin's method, and our own script averages over energy, so counts and shares are approximate.", "A shell's centre is the mean energy of the middle 80% of its filled states, over all its element's atoms, and its marks are the means around their 10% and 90% points. Its count includes its share of the bonds, so a formally empty shell has one too.", "Energies are from the Fermi level, and states are counted down to −17 eV. A shell may have gaps between its marks, so its centre is a mean and needn't be a level. Weight in a distant band can pull a mark far out, and the centre too.", "Densities of states are of both spins, and are converged to about 5%, except beside narrow peaks and in dips. Those at the Fermi level are averaged over about 0.1 eV, so beside a steep edge they take in its tail.", "The rest of the states lies in shells that aren't named, such as most elements' outer s, or in no orbital, as between the atoms. Most metals' empty p shells aren't projected on, so their neighbours' counts and shares take in part of that weight.", "These states are calculated without spin–orbit coupling, which would split In 5p.", "The remaining notes are on the crystal's structure and ground state.", "r²SCAN can give a metal moments that are too large, or that the real one lacks, and can choose the wrong order."], "values": {"filled_shells": {"Zr 4d": {"electrons_per_atom": 3.3, "centre_eV": -1.6, "lower_mark_eV": -4.0, "upper_mark_eV": -0.4}, "Ti 3d": {"electrons_per_atom": 2.8, "centre_eV": -1.37, "lower_mark_eV": -3.1, "upper_mark_eV": -0.4}, "In 5s": {"electrons_per_atom": 1.2, "centre_eV": -6.39, "lower_mark_eV": -7.5, "upper_mark_eV": -4.1}, "In 5p": {"electrons_per_atom": 2.7, "centre_eV": -2.48, "lower_mark_eV": -4.3, "upper_mark_eV": -1.1}}, "states_at_the_fermi_level_per_eV_per_atom": 0.7, "mean_states_per_eV_per_atom_in_ranges_from_the_fermi_level": {"−1.5 to 0 eV": 0.92, "−0.3 to 0 eV": 0.54, "0 to 0.3 eV": 0.89, "0 to 1.5 eV": 1.06}, "shares_at_the_fermi_level_percent": {"Ti 3d": 53, "Zr 4d": 30, "In 5p": 8, "the rest": 9}, "states_at_the_fermi_level_per_eV_per_atom_of_its_element": {"Zr 4d": 0.84, "Ti 3d": 0.74, "In 5s": 0.005, "In 5p": 0.23}}, "structure": {"cell": {"a": 4.312, "c": 4.264}, "sites": [["Zr", "1a", 0, 0, 0], ["Ti", "2e", 0, 0.5, 0.5], ["In", "1c", 0.5, 0.5, 0]], "relaxed_in": "r²SCAN", "starting_structure": "a calculated one from the Alexandria database"}, "ground_state": {"method": "r²SCAN", "program": "our DFT code", "energy_above_hull_meV_per_atom": 14, "magnetic_order": "antiferromagnetic"}, "notes_on_the_results": {"notes": ["Within 1.5 eV of the Fermi level the density of states, per eV and atom and averaged over about 0.1 eV, is highest (1.56) at +0.55 eV. It stays above half of that from +0.03 to +1.03 eV. Within 1.5 eV of the Fermi level it is lowest (0.50) at −0.15 eV."]}, "run_times": {"this_property": ["Our DFT code, r²SCAN single point with density of states (8 atoms, 256 k-points, 1,800-point k-mesh for the density of states, spin-polarised): 20 s on 16 vCPUs (AMD EPYC)."]}}